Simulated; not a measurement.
{"series": "Reduction of Mo(VI) with 1 × chloride, at a net charge of q, to Mo(V), with no proton", "what_changes": "the net charge q, by protons", "about": "These values are gathered from the members' own records, and the series may have further members that aren't given here. A pair of members is compared in the methods that have both. The methods disagree on it if two put it in opposite orders, each by more than any stated margin, and it's otherwise too close to tell if one is within that margin. Signs are counted likewise. A percentage is null where the mean size is within the margin. Agreement between methods doesn't show that they're right.", "quantities": [{"quantity": "standard potential against the hydrogen electrode, in V, with 12 outer waters", "methods_and_checks": ["Single points in def2-TZVPD and SMD water, with any CCSD(T) in a local approximation (DLPNO) and near its basis limit, on B3LYP-D4's structures and vibrations of the lowest forms that a learned potential proposed, at 25 °C. Any CCSD(T) has ωB97M-V's outer waters. All methods share their arrangements, which scatter by about 6 kJ/mol a solute, so small differences between members may be chance. Against 76 potentials that were measured, or follow from measured constants, ωB97M-V's values with 12 outer waters were 0.20 V off on average (34% of their mean size), with a mean error of +0.12. The other methods' average misses were: PBE0-D3(BJ) 0.19, r²SCAN-D4 0.31, CCSD(T) 0.08 (on 12). Between like-charged cases that differ only in the ion or the ligand, the 104 changes were off by 35% of their measured mean size, and 96% of the 83 of 0.2 V or more had the right sign. Within one oxidation state, the 46 changes were off by 14% of their measured mean size, and 100% of the 35 of 0.2 V or more had the right sign. The check of ωB97M-V, whose marks were 0.3 V, 50% and 85%, was passed."], "members": [{"member": "q = 0", "note": "[MoO₂Cl(OH)(H₂O)₂] + e⁻ ⇌ [MoOCl(OH)₃(H₂O)]⁻.", "ωB97M-V": 0.12, "PBE0-D3(BJ)": 0.01, "r²SCAN-D4": -0.31}, {"member": "q = −1", "note": "[MoO₃Cl]⁻ + H₂O + e⁻ ⇌ [MoO₂Cl(OH)₂]²⁻.", "ωB97M-V": -0.3, "PBE0-D3(BJ)": -0.41, "r²SCAN-D4": -0.59}], "agreement": {"margin": 0.05, "all methods": {"on_each_member's_sign": {"agree": 1, "disagree": 1}, "on_each_pair's_order": {"agree": 1, "disagree": 0}}, "PBE0-D3(BJ) against ωB97M-V": {"on_each_member's_sign": {"agree": 1, "disagree": 0, "too_close_to_tell": 1}, "on_each_pair's_order": {"agree": 1, "disagree": 0}, "mean_difference": -0.11, "mean_absolute_difference_as_percent_of_the_mean_size": 52.4, "mean_absolute_difference_in_changes_between_members_as_percent_of_their_mean_size": 0.0}, "r²SCAN-D4 against ωB97M-V": {"on_each_member's_sign": {"agree": 1, "disagree": 1}, "on_each_pair's_order": {"agree": 1, "disagree": 0}, "mean_difference": -0.36, "mean_absolute_difference_as_percent_of_the_mean_size": 171.4, "mean_absolute_difference_in_changes_between_members_as_percent_of_their_mean_size": 33.3}}}, {"quantity": "standard potential against the hydrogen electrode, in V, with no outer waters", "methods_and_checks": ["Single points in def2-TZVPD and SMD water, with any CCSD(T) in a local approximation (DLPNO) and near its basis limit, on B3LYP-D4's structures and vibrations of the lowest forms that a learned potential proposed, at 25 °C. Each species' form was chosen by ωB97M-V, allowing for outer waters, and so needn't be its lowest without them, or in another method. Against 76 potentials that were measured, or follow from measured constants, ωB97M-V's values with no outer waters were 0.47 V off on average (83% of their mean size), with a mean error of +0.43. The other methods' average misses were: PBE0-D3(BJ) 0.36, r²SCAN-D4 0.27, LC-ωPBE-D3(BJ) 0.44, CCSD(T) 0.29 (on 12). Between like-charged cases that differ only in the ion or the ligand, the 104 changes were off by 29% of their measured mean size, and 99% of the 83 of 0.2 V or more had the right sign. Within one oxidation state, the 46 changes were off by 18% of their measured mean size, and 100% of the 35 of 0.2 V or more had the right sign. The check of ωB97M-V, whose marks were 0.3 V, 50% and 85%, was missed."], "members": [{"member": "q = 0", "note": "[MoO₂Cl(OH)(H₂O)₂] + e⁻ ⇌ [MoOCl(OH)₃(H₂O)]⁻.", "ωB97M-V": 0.32, "PBE0-D3(BJ)": 0.05, "r²SCAN-D4": -0.23, "LC-ωPBE-D3(BJ)": 0.24}, {"member": "q = −1", "note": "[MoO₃Cl]⁻ + H₂O + e⁻ ⇌ [MoO₂Cl(OH)₂]²⁻.", "ωB97M-V": -0.7, "PBE0-D3(BJ)": -1.05, "r²SCAN-D4": -1.24, "LC-ωPBE-D3(BJ)": -0.84}], "agreement": {"margin": 0.05, "all methods": {"on_each_member's_sign": {"agree": 1, "disagree": 1}, "on_each_pair's_order": {"agree": 1, "disagree": 0}}, "PBE0-D3(BJ) against ωB97M-V": {"on_each_member's_sign": {"agree": 1, "disagree": 0, "too_close_to_tell": 1}, "on_each_pair's_order": {"agree": 1, "disagree": 0}, "mean_difference": -0.31, "mean_absolute_difference_as_percent_of_the_mean_size": 60.8, "mean_absolute_difference_in_changes_between_members_as_percent_of_their_mean_size": 7.8}, "r²SCAN-D4 against ωB97M-V": {"on_each_member's_sign": {"agree": 1, "disagree": 1}, "on_each_pair's_order": {"agree": 1, "disagree": 0}, "mean_difference": -0.545, "mean_absolute_difference_as_percent_of_the_mean_size": 106.9, "mean_absolute_difference_in_changes_between_members_as_percent_of_their_mean_size": 1.0}, "LC-ωPBE-D3(BJ) against ωB97M-V": {"on_each_member's_sign": {"agree": 2, "disagree": 0}, "on_each_pair's_order": {"agree": 1, "disagree": 0}, "mean_difference": -0.11, "mean_absolute_difference_as_percent_of_the_mean_size": 21.6, "mean_absolute_difference_in_changes_between_members_as_percent_of_their_mean_size": 5.9}}}]}